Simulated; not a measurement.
{"formula": "ZnTiAs2O6", "space_group": "Pm", "property": "electric field gradients and quadrupole couplings", "method": {"name": "r²SCAN", "program": "dft", "known_error": "In our tests on 74 crystals, 83 quadrupole couplings of various elements lay typically 10% from the measured ones, and within 25% four times in five, though small ones can be far off."}, "notes": ["The gradients are for atoms at rest. Vzz is the tensor's principal value of largest size. A coupling is the size of eQVzz/h, for the isotope's tabulated quadrupole moment Q (Stone, IAEA, INDC(NDS)-0833, 2021). A site's number counts its element's sites in the structure's order.", "The remaining notes are on the crystal's structure and ground state.", "In a wide-gap oxide of Ti, V, Nb, Ta, Mo or W, the gap in r²SCAN is typically 0 to 15% below the measured edge of absorption, by our tests."], "caution": "Some of these results are doubtful; see the notes after them.", "values": {"sites": {"Zn": {"Vzz_1e21_V_per_m2": 7.66, "asymmetry": 0.11, "isotope": "67Zn", "quadrupole_coupling_size_MHz": 22.6, "highest_NQR_line_MHz": 6.77}, "Ti": {"Vzz_1e21_V_per_m2": 5.64, "asymmetry": 0.54, "isotope": "49Ti", "quadrupole_coupling_size_MHz": 33.7, "highest_NQR_line_MHz": 6.99}, "As1": {"Vzz_1e21_V_per_m2": -28.1, "asymmetry": 0.14, "Vzz_axis": "at 41° to its shortest bond (to O)", "isotope": "75As", "quadrupole_coupling_size_MHz": 211, "highest_NQR_line_MHz": 106}, "As2": {"Vzz_1e21_V_per_m2": -30.0, "asymmetry": 0.42, "Vzz_axis": "at 47° to its shortest bond (to O)", "isotope": "75As", "quadrupole_coupling_size_MHz": 225, "highest_NQR_line_MHz": 116}, "O1": {"Vzz_1e21_V_per_m2": -9.34, "asymmetry": 0.78, "isotope": "17O", "quadrupole_coupling_size_MHz": 5.78, "highest_NQR_line_MHz": 1.58}, "O2": {"Vzz_1e21_V_per_m2": -6.74, "asymmetry": 0.97, "isotope": "17O", "quadrupole_coupling_size_MHz": 4.17, "highest_NQR_line_MHz": 1.11}, "O3": {"Vzz_1e21_V_per_m2": 7.33, "asymmetry": 0.35, "isotope": "17O", "quadrupole_coupling_size_MHz": 4.54, "highest_NQR_line_MHz": 1.33}, "O4": {"Vzz_1e21_V_per_m2": -8.78, "asymmetry": 0.83, "isotope": "17O", "quadrupole_coupling_size_MHz": 5.43, "highest_NQR_line_MHz": 1.48}}}, "structure": {"cell": {"a": 3.911, "b": 5.671, "c": 6.163, "beta": 94.81}, "sites": [["Zn", "1a", 0, 0, 0], ["Ti", "1b", 0.0213, 0.5, 0.4494], ["As", "1a", 0.3913, 0, 0.6072], ["As", "1b", 0.3694, 0.5, 0.086], ["O", "1a", 0.5075, 0, 0.8891], ["O", "1b", 0.5509, 0.5, 0.3792], ["O", "2c", 0.086, 0.2413, 0.6298], ["O", "2c", 0.078, 0.2843, 0.1714]], "relaxed_in": "r²SCAN", "starting_structure": "a calculated one from the Alexandria database"}, "ground_state": {"method": "r²SCAN", "program": "dft", "energy_above_hull_meV_per_atom": 75, "magnetic_order": "none"}, "notes_on_the_results": {"notes": ["By Löwdin's projections, As1's p orbital along the axis of Vzz holds 0.95 electrons, and the two across it 0.58 each on average; As2's p orbital along the axis of Vzz holds 0.95 electrons, and the two across it 0.57 each on average. These counts move charge from anions to cations, so they compare only between sites with like neighbours, and to about 0.03 electron. In our tests such counts followed large changes of a gradient, but not always those of about 10%.", "Where the asymmetry is near 1, Vzz's sign and axis say little.", "The remaining notes are on the crystal's structure and ground state.", "The crystal's relaxation moved far from the starting structure."]}, "run_times": {"this_property": ["r²SCAN single point with electric field gradients (10 atoms, 300 k-points): 29 s on 4 vCPUs (AMD EPYC).", "r²SCAN single point (10 atoms, 300 k-points): 35 s on 4 vCPUs (AMD EPYC).", "Together these used 4.3 vCPU-minutes."]}}